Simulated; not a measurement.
{"defect": "a vacancy of O", "passivant": "Cl", "place": "6.4 Å into the amorphous InGaZnO₄ from interface 1, amorphous InGaZnO₄ under amorphous SiO₂", "stack": "amorphous SiO₂ on amorphous InGaZnO₄", "series": ["the passivants of one O vacancy (at O231, a vacancy of O) in a stack of amorphous SiO₂ on amorphous InGaZnO₄, by the passivant", "Cl at the O vacancy of amorphous InGaZnO₄ in a stack of amorphous SiO₂ on amorphous InGaZnO₄, by its depth at interface 1, amorphous InGaZnO₄ under amorphous SiO₂"], "model": "The clean cell has 245 atoms and is 11.0 × 11.0 Å in the plane. It repeats 14 Å of amorphous InGaZnO₄ and 12 Å of amorphous SiO₂, with no vacuum. The periodic stack has 14 Å of amorphous InGaZnO₄ and 12 Å of amorphous SiO₂, with two abrupt interfaces and no hydrogen. Both glasses were melted and quenched together, with walls to keep their cations from mixing, on the learned potential NEP89, and then annealed on the learned potential PET-MAD, while a restraint kept the layers from polarising along the normal. This one was chosen from 8 that r²SCAN relaxed, by their energies, gaps, built-in fields and odd coordinations. r²SCAN aged it by keeping whichever of 644 local disturbances lowered it, and relaxed its atoms and its period at a fixed area. The disorder of so small a cell leaves a built-in field of about 0.6 V/nm in the amorphous SiO₂, in r²SCAN. It is one model of many possible local structures.", "method": "Plane-wave PAW DFT in our DFT code, with waves that fade out about a cutoff of 510 eV and end at 561, the one k-point (¼, ¼, ¼) and 0.01 eV of Gaussian smearing. The meta-GGA r²SCAN and the screened hybrid HSE06 each relaxed all the atoms, at a fixed lattice. The learned potential PET-MAD, which knows no charge, relaxed 50 starts of the bare defect and 48 with the passivant, and proposed their forms. Rough neutral single points, and then the relaxed states' orbitals, suggested which charges could be stable with the Fermi level between about -0.2 and 2.9 eV on HSE06's scale below. No charge past ±4 was tried, nor past ±2 in a cell that differs from the clean one only by an O atom or an added H. r²SCAN relaxed the likeliest forms, and any that were built by rule, with the charge +2, +1 or 0 when bare and +3, +2, +1 or 0 with the passivant. In each charge that the bare defect or the passivated one held, it also relaxed any new form among the lowest two that another learned potential found from those forms and 32 or more distortions. For the bare and the passivated defect that search had two rounds, whose starts and forms are counted together, repeats included. The second had more and other distortions, and handed up to twice as many forms to r²SCAN. In the end, in the model of the images, one Gaussian and its dipole were replaced, unless that gave a lower energy, by three Gaussian charges of either sign, at the defect's centre and 4 Å above and below it, which add up to its own and are fitted to the far atoms' potential. The forms were then ranked again. HSE06 relaxed the lowest of them, and further starts. Each charge's lowest state was then solved again with a free spin and a search for lower electronic states. A charge counts only if it stays at the defect, and its periodic images are removed by this study's own solution of Komsa and Pasquarello's model for layered dielectrics. The single points are only of the charges that HSE06 holds. So small a cell can't show a shallow level. A layer's band edges are calculated apart, in the same functional on a k-mesh, and lined up by the potential at its inner atoms. They are the bulk material's, and lack a thin layer's confinement, though a monolayer's are those of the lone sheet. A crystal's have r²SCAN's shift from spin–orbit coupling, which nothing else has, and a glass's lie in the tails of its bands. No energy has vibrations or temperature.", "known_errors": "Against 10 measured activation energies of H₂'s reaction with dangling bonds and of the H's loss, with zero-point terms, HSE06 was 0.35 eV off on average (16% of their size). That missed our marks, but beat predicting no change between like cases. The others' mean misses were: HISS 0.36 eV (17%), r²SCAN 0.39 eV (18%). At the Si and Ge of a channel, its barriers counted from H₂ in the gas were on average 0.33 eV too low (21%), and its energies to free an H atom 0.48 eV too high (18%). Some of the measured barriers count from H₂ dissolved in the oxide, which could move that first error by 0.1 eV (6%) either way. Those are all in Si, SiGe, SiC or SiO₂, and no other material's, passivant's or step's energy was checked. r²SCAN's anharmonic X–H stretches were on average 2.6% from 12 measured ones, some of them on free surfaces. That failed our check, as it did no better between like cases than predicting no change. Against 10 measured levels of dangling bonds at Si and SiC under SiO₂, HSE06 was 0.58 eV off on average (28% of the gap). That failed our check, as it did no better between like cases than predicting no change. On Si its +1/0 levels were on average 0.31 eV too low (28%), and its 0/−1 levels 0.13 eV too high (12%). On SiC those of a C adatom over a second-layer C, which may not be the measured centre, were 2.01 eV too high (62%). Against 46 measured levels of main-group defects in bulk crystals, placed in the middle of such stacks' channels, HSE06 gave a value for 43, and was 0.13 eV off on average (7% of the gap). That missed our marks, but beat predicting no change between like cases. Against 24 measured levels of transition metals placed likewise, HSE06 was 0.18 eV off on average (13% of the gap). That passed our check. Against 9 measured levels in insulators, which are less surely assigned, HSE06 gave a value for 7, and was 0.54 eV off on average (8% of the insulator's calculated gap), mostly too low. That missed our marks, but beat predicting no change between like cases. Against 36 measured valence offsets at insulators, HSE06 was 0.73 eV off on average (36% of their size), mostly too low. That missed our marks, but beat predicting no change between like cases. HSE06's isotropic hyperfine couplings were a median of 22% from 9 measured ones. That missed our marks, but beat predicting no change between like cases. This stack's HSE06 barrier for holes from amorphous InGaZnO₄ into amorphous SiO₂, as a mean over its interfaces, is 0.81 eV (51%) under one laboratory's measurement. A 4×4 k-mesh moved r²SCAN's formation energies of seven defects by up to 0.03 eV (about 1%) in a stack on Si that is 12 Å wide, and a Si vacancy's by 0.18 eV (about 5%) in one of 11 Å. The search for forms had one round unless the method says two, and it can miss a lower one, above all in a glass. After one round, a harder search put some charge over 0.1 eV lower in r²SCAN in 18 of 70 random defects, by 0.55 eV on average (19% of those formation energies) and up to 1.3. After two, a third round did so in 8 of 50 others, by 0.47 eV on average (23% of those formation energies) and up to 1.0. A state with fewer than two unpaired electrons had our DFT code's light search for lower electronic states, and its standard one lowered none of 180 such states. In 139 defects, VASP's r²SCAN levels on the same structures differed by 0.02 eV on average (0.8% of the first layer's HSE06 gap). In 73 cases drawn at random, a wider search from another seed found a passivated form over 0.1 eV lower in r²SCAN for 21, by up to 3.44 eV (74% of its binding energy). In 69 cases, VASP's r²SCAN binding energy on the same structures differed by 0.03 eV on average (0.5%).", "notes": ["Bare: In r²SCAN charge +2 lies 0.51 eV lower, by its relaxation alone, once the defect has moved to a site nearby, which isn't counted here.", "Bare: No vacancy was annealed. An ionic glass can close up around an ionised one, so charge +2 may reach lower forms, which would raise its levels. In two bulk cells of amorphous IGZO, anneals gained 0.5 to 0.9 eV, though much of that may have been the glass's own ageing.", "Bare: A level within about 1 eV of an edge of amorphous InGaZnO₄ may be that of a carrier which the glass traps by itself, beside the defect.", "Bare: At a level outside the gap of amorphous InGaZnO₄, one of the two charges would in time give its carrier to those bands. It stays at the defect here, since this thin cell's gap is wider or its own atoms hold it.", "With the passivant: Other charges were tried only in r²SCAN, which gave none that HSE06 took up. This cell can't show a shallow level."], "conventions": "Edges, levels and orbitals count from each functional's own valence edge of amorphous InGaZnO₄, where that layer comes nearest to the bare defect. A built-in field makes that edge vary with depth, which moves any energy that changes the charge. A binding energy is what it takes to remove the passivant, and a reaction energy is negative where passivation gives energy off. An energy at an edge or at mid-gap has the Fermi level there in amorphous InGaZnO₄, and each defect in its lowest held charge. Atoms keep their numbers in the clean stack, added ones follow those, and z runs across the layers. Each near atom is at its periodic image nearest the defect, so a bond may cross the cell's edge. An IAO charge is an atom's charge in our DFT code's intrinsic atomic orbitals.", "band_edges_eV": {"HSE06": {"amorphous InGaZnO₄": {"valence": 0.0, "conduction": 2.62}, "amorphous SiO₂": {"valence": -0.36, "conduction": 7.12}}, "HISS": {"amorphous InGaZnO₄": {"valence": 0.0, "conduction": 3.55}, "amorphous SiO₂": {"valence": -0.48, "conduction": 8.07}}, "TASK": {"amorphous InGaZnO₄": {"valence": 0.0, "conduction": 2.47}, "amorphous SiO₂": {"valence": -0.55, "conduction": 7.95}}, "r²SCAN": {"amorphous InGaZnO₄": {"valence": 0.0, "conduction": 1.51}, "amorphous SiO₂": {"valence": -0.35, "conduction": 6.01}}}, "binding_energy_eV": {"against a free Cl atom": {"with both in charge +1": {"HSE06": 3.69, "HISS": 3.94, "r²SCAN": 3.87}, "at the valence edge": {"HSE06": 0.68, "HISS": 0.32, "r²SCAN": 1.87}, "at mid-gap": {"HSE06": 1.99, "HISS": 2.09, "r²SCAN": 2.63}, "at the conduction edge": {"HSE06": 3.22, "HISS": 3.09, "r²SCAN": 3.39}}}, "reaction_energy_at_mid-gap_eV": {"exchanging atoms with Cl₂ molecules": {"HSE06": -0.68, "HISS": -0.89, "r²SCAN": -1.33}, "from HCl, giving off 1/2 H₂": {"HSE06": 0.3, "HISS": 0.13, "r²SCAN": -0.37}}, "effect on the gap of amorphous InGaZnO₄": {"bare, it has a deep level in the gap; with the passivant, it has the charge +1 across the gap, as a fixed charge or an ionised donor": ["HSE06", "HISS"], "bare, it has the charge +2 across the gap, as a fixed charge or an ionised donor; with the passivant, it has the charge +1 across the gap, as a fixed charge or an ionised donor": ["r²SCAN"]}, "lowest_held_charges_as_the_Fermi_level_rises_through_that_gap": {"bare": {"HSE06": ["+2", "0"], "HISS": ["+2", "0"], "TASK": ["+2", "0"], "r²SCAN": ["+2"]}, "passivated": {"HSE06": ["+1"], "HISS": ["+1"], "r²SCAN": ["+1"]}}, "charge_transition_levels_eV": {"bare": {"+2/+1, which are never the lowest together in HSE06": {"HSE06": 3.01, "HISS": 3.62, "TASK": 2.22, "r²SCAN": 2.0}, "+2/0": {"HSE06": 2.58, "HISS": 3.16, "TASK": 1.79, "r²SCAN": 1.65}, "+1/0, which are never the lowest together in HSE06": {"HSE06": 2.15, "HISS": 2.7, "TASK": 1.35, "r²SCAN": 1.29}}, "passivated": "No deep level was found."}, "agreement_of_the_functionals": {"spread_of_the_binding_energy_at_mid-gap": "0.64 eV, or 32% of HSE06's binding energy", "all_give_the_reaction_with_the_elements_one_sign": true, "all_give_one_effect_on_the_gap": false}, "bare_at_mid-gap_in_HSE06": [{"charge": "+2", "net_spin_moment_mu_B": 0, "atoms": [{"atom": "Ga16", "bonds_angstrom": {"O62": 1.822, "O128": 1.83, "O214": 1.863, "O61": 2.016}, "bond_angles_degrees": [97.2, 106.0, 108.0, 112.5, 115.4, 115.5], "iao_charge": 1.07, "iao_charge_in_the_clean_stack": 0.98}, {"atom": "Zn48", "bonds_angstrom": {"O78": 1.929, "O125": 1.96, "O214": 1.978}, "bond_angles_degrees": [101.2, 118.9, 135.0], "iao_charge": 1.51, "iao_charge_in_the_clean_stack": 1.51}, {"atom": "In27", "bonds_angstrom": {"O89": 2.081, "O192": 2.163, "O225": 2.227, "O232": 2.271, "O221": 2.309, "O121": 2.345}, "iao_charge": 1.19, "iao_charge_in_the_clean_stack": 1.17}, {"atom": "Ga7", "bonds_angstrom": {"O189": 1.862, "O208": 1.866, "O214": 1.866, "O69": 1.884}, "bond_angles_degrees": [99.7, 102.9, 104.8, 108.6, 112.5, 125.5], "iao_charge": 1.07, "iao_charge_in_the_clean_stack": 1.09}, {"atom": "O68", "bonds_angstrom": {"Zn60": 1.964, "In40": 2.019, "In38": 2.067}, "bond_angles_degrees": [95.5, 101.2, 117.7], "iao_charge": -0.97, "iao_charge_in_the_clean_stack": -0.93}, {"atom": "Zn54", "bonds_angstrom": {"O62": 1.901, "O108": 2.0, "O205": 2.114, "O224": 2.127}, "bond_angles_degrees": [85.2, 93.7, 97.6, 120.1, 127.3, 134.3], "iao_charge": 1.52, "iao_charge_in_the_clean_stack": 1.52}, {"atom": "O61", "bonds_angstrom": {"Ga14": 1.872, "Ga11": 1.964, "Ga16": 2.016}, "bond_angles_degrees": [110.3, 118.8, 125.8], "iao_charge": -0.79, "iao_charge_in_the_clean_stack": -0.92}, {"atom": "Zn60", "bonds_angstrom": {"O106": 1.914, "O68": 1.964, "O88": 2.002, "O98": 2.061}, "bond_angles_degrees": [84.3, 88.9, 106.6, 109.5, 118.8, 142.7], "iao_charge": 1.49, "iao_charge_in_the_clean_stack": 1.5}], "distances_across_the_defect_angstrom": {"Ga16–Zn48": 3.42, "Zn48–In27": 4.22, "Ga16–In27": 5.2}, "new_bonds_angstrom": {"Ga16–O61": 2.02, "Zn54–O108": 2.0}, "broken_bonds_angstrom": {"Ga7–O68": 2.78, "Zn54–O61": 2.86, "Zn60–O62": 2.99}, "largest_move_of_a_host_atom_angstrom": {"within 5 Å": 1.34, "beyond": 0.89}, "included_correction_for_periodic_images_eV": 0.23}], "passivated_in_HSE06": [{"charge": "+1", "net_spin_moment_mu_B": 0, "atoms": [{"atom": "Cl246", "bonds_angstrom": {"Ga16": 2.351, "In27": 2.502, "Zn48": 2.626}, "bond_angles_degrees": [78.8, 112.6, 147.6], "iao_charge": -0.21}, {"atom": "Ga7", "bonds_angstrom": {"O214": 1.849, "O189": 1.85, "O208": 1.865, "O69": 1.868}, "bond_angles_degrees": [100.7, 101.1, 106.6, 108.4, 109.6, 127.1], "iao_charge": 1.07, "iao_charge_in_the_clean_stack": 1.09}, {"atom": "O68", "bonds_angstrom": {"Zn60": 1.994, "In40": 2.048, "In38": 2.087}, "bond_angles_degrees": [93.5, 101.3, 116.6], "iao_charge": -0.95, "iao_charge_in_the_clean_stack": -0.93}, {"atom": "Zn49", "bonds_angstrom": {"O203": 1.958, "O226": 2.104, "O178": 2.177, "O61": 2.193}, "bond_angles_degrees": [74.4, 79.5, 84.2, 116.9, 148.2, 160.6], "iao_charge": 1.52, "iao_charge_in_the_clean_stack": 1.52}, {"atom": "O100", "bonds_angstrom": {"Ga20": 1.868, "Ga2": 2.022, "Ga13": 2.044}, "bond_angles_degrees": [90.3, 105.1, 141.0], "iao_charge": -0.85, "iao_charge_in_the_clean_stack": -0.9}, {"atom": "Zn54", "bonds_angstrom": {"O62": 1.963, "O205": 2.009, "O224": 2.093, "O108": 2.102}, "bond_angles_degrees": [82.6, 98.1, 102.8, 112.6, 120.9, 139.0], "iao_charge": 1.53, "iao_charge_in_the_clean_stack": 1.52}, {"atom": "O61", "bonds_angstrom": {"Ga11": 1.826, "Ga14": 1.842, "Zn49": 2.193}, "bond_angles_degrees": [91.1, 123.6, 129.2], "iao_charge": -0.9, "iao_charge_in_the_clean_stack": -0.92}, {"atom": "Zn60", "bonds_angstrom": {"O106": 1.928, "O68": 1.994, "O88": 2.007, "O98": 2.083}, "bond_angles_degrees": [83.2, 88.9, 103.6, 105.3, 113.6, 152.9], "iao_charge": 1.5, "iao_charge_in_the_clean_stack": 1.5}], "new_bonds_angstrom": {"Ga16–Cl246": 2.35, "In27–Cl246": 2.5, "Zn48–O114": 2.22, "Zn48–Cl246": 2.63, "Zn49–O61": 2.19, "Zn54–O108": 2.1}, "broken_bonds_angstrom": {"Ga7–O68": 2.58, "Zn49–O100": 2.46, "Zn54–O61": 2.86, "Zn60–O62": 2.6}, "largest_move_of_a_host_atom_angstrom": {"within 5 Å": 0.69, "beyond": 0.34}, "included_correction_for_periodic_images_eV": 0.08, "near_atoms_angstrom": {"Cl246": [0.0, 0.0, 0.0], "Ga16": [-0.56, -2.24, 0.41], "In27": [-0.16, 1.97, -1.53], "Zn48": [2.36, -1.14, -0.07], "Ga9": [-1.22, 1.96, 1.64], "O221": [0.42, 2.74, 0.64], "O128": [-1.16, -1.65, 2.05], "O214": [1.21, -2.64, 0.55], "O225": [-1.8, 0.44, -2.45], "O121": [-1.97, 2.38, -0.14], "O125": [2.28, -0.7, -1.98], "Zn58": [2.3, 2.06, 0.55], "O188": [-0.38, 1.17, 3.08], "O62": [-1.92, -2.63, -0.69], "O78": [3.27, 0.39, 0.71], "O192": [2.0, 2.32, -1.47], "In37": [0.3, -0.82, 3.29], "O68": [0.38, -3.53, -2.03], "In38": [1.84, -2.39, -2.98], "O203": [-1.37, 3.74, 2.24], "Zn60": [-1.23, -3.11, -3.15], "Ga7": [2.08, -4.1, -0.17], "O98": [0.12, -1.91, -4.19], "Ga13": [-2.48, 4.07, -0.94], "Zn54": [-2.95, -3.97, 0.32], "O189": [3.08, -3.53, -1.62], "O106": [-2.93, -2.26, -3.45], "O205": [-3.77, -2.87, 1.79], "O69": [1.34, 5.22, -0.54], "O224": [-1.64, 5.42, 0.1], "O61": [-1.87, -4.59, 2.89], "O208": [3.42, -4.58, 1.03], "Ga14": [-0.15, -4.74, 3.54], "In40": [0.33, 5.48, -2.49], "Zn49": [-3.09, 4.69, 2.28], "O100": [-4.2, 4.4, 0.11], "Ga11": [-3.32, -3.79, 3.64], "O88": [-1.07, -4.93, -3.98], "O108": [-4.95, -4.1, -0.32], "Ga20": [5.36, 3.48, 0.87], "O226": [-4.81, 3.52, 2.59], "O178": [-4.64, -4.91, 2.88], "Ga2": [-4.99, 5.4, -1.46]}}], "higher_forms_with_the_passivant": {"charge +1": {"r²SCAN": [{"eV_higher": 0.18, "net_spin_moment_mu_B": 0, "new_bonds_angstrom": {"Ga16–O61": 2.07, "In27–Cl246": 2.47, "Zn48–Cl246": 2.4, "Zn54–O108": 2.0}, "broken_bonds_angstrom": {"Ga7–O68": 2.79, "Zn44–O89": 2.57, "Zn54–O61": 2.84, "Zn60–O62": 3.0}}, {"eV_higher": 0.85, "net_spin_moment_mu_B": 0, "new_bonds_angstrom": {"Ga9–Cl246": 2.65, "Ga16–Cl246": 2.54, "Ga19–O221": 2.0, "In27–Cl246": 2.53, "Zn48–O114": 2.25, "Zn48–Cl246": 2.65, "Zn49–O61": 2.02, "Zn49–O202": 2.15, "Zn54–O108": 2.16}, "broken_bonds_angstrom": {"Ga7–O68": 2.7, "Ga9–O221": 3.13, "Ga20–O242": 2.87, "In27–O221": 3.57, "Zn44–O89": 2.81, "Zn49–O100": 3.21, "Zn49–O178": 2.71, "Zn54–O61": 2.88, "Zn60–O62": 2.8}}]}}, "charges_tried_and_not_held_with_the_passivant": {"r²SCAN": {"+3": "a hole lay in the stack's own filled states, wholly or in part", "+2": "the charge or a change of bonds went elsewhere in the stack", "0": "an electron lay in the stack's own empty states, wholly or in part"}}, "run_times": ["r²SCAN relaxation in our DFT code, 30 runs (244 to 245 atoms): 84 to 585 s each on 16 vCPUs (AMD EPYC, Intel Xeon).", "search of the defect's forms with the learned potential PET-MAD, 4 runs (244 to 245 atoms): 255 to 340 s each on 16 vCPUs (AMD EPYC).", "r²SCAN single point with a search for lower states in our DFT code, 5 runs (244 to 245 atoms): 126 to 448 s each on 16 vCPUs (AMD EPYC).", "r²SCAN rough single points on the proposed forms in our DFT code, 8 runs (244 to 245 atoms): 40 to 229 s each on 16 vCPUs (AMD EPYC, AMD EPYC 9755, Intel Xeon, Intel Xeon 6975P-C).", "relaxations with a learned potential, and not DFT, 8 runs (244 to 245 atoms): 5 to 14 s each on one shared H100.", "HSE06 relaxation in our DFT code, 5 runs (244 to 245 atoms): 17 to 41 s each on one H200.", "HSE06 single point with a search for lower states in our DFT code, 3 runs (244 to 245 atoms): 33 to 58 s each on one H200.", "HSE06 single point with a search for lower states in our DFT code, 2 runs (244 atoms): 35 to 36 s each on one H100.", "HSE06 relaxation in our DFT code (245 atoms): 424 s on 16 vCPUs (AMD EPYC).", "HSE06 single point with a search for lower states in our DFT code (245 atoms): 742 s on 32 vCPUs (AMD EPYC).", "HISS single point with a search for lower states in our DFT code (244 atoms): 50 s on one H100.", "HISS single point with a search for lower states in our DFT code, 3 runs (244 to 245 atoms): 59 to 73 s each on one H200.", "TASK single point with a search for lower states in our DFT code (244 atoms): 13 s on one H100.", "TASK single point with a search for lower states in our DFT code, 3 runs (244 to 245 atoms): 119 to 275 s each on 16 vCPUs (AMD EPYC, Intel Xeon).", "HISS single point with a search for lower states in our DFT code (245 atoms): 2,120 s on 32 vCPUs (AMD EPYC 9755)."]}